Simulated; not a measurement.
{"formula": "La2Bi2Ti3O12", "space_group": "Fmm2", "property": "Seebeck coefficient against doping and temperature", "of": {"carriers": "electrons"}, "method": {"name": "Boltzmann equation at a constant relaxation time, on HSE06's bands with spin–orbit coupling, as our own script fitted them to its levels and r²SCAN's", "program": "The DFT code and BoltzTraP2 26.3.1", "known_error": "In our only tests with gaps over 1 eV in r²SCAN, on three oxides and TiCoSb, whose gaps reach 2.2 eV, it fell short of all 14 measured coefficients, typically by a third."}, "notes": ["BoltzTraP2 interpolated the bands from 197 k-points that symmetry leaves distinct, and misses further points near the edges by about 2 meV.", "Each mass is that of one parabolic band with as many electrons and the same conductivity or Seebeck coefficient.", "While one sign of carrier conducts, the coefficient depends on how the relaxation time changes with energy, and not on its length. The second set of values has scattering in proportion to the density of states, which in doped crystals missed measurements by more, nearly always falling short, and sometimes had the wrong sign.", "Doping only moves the Fermi level in the static crystal's bands, which is crude at 10²¹ per cm³. Phonon drag and polarons are left out, and whether the crystal can be so doped or so heated isn't calculated."], "caution": "Some of these results are doubtful; see the notes after them.", "structure": {"cell": {"a": 5.429, "b": 33.075, "c": 5.439}, "sites": [["La", "8c", 0, 0.0651, 0], ["Bi", "8c", 0, 0.2115, 0.0832], ["Ti", "4a", 0, 0, 0.4989], ["Ti", "8c", 0, 0.1274, 0.5019], ["O", "8b", 0.25, 0.25, 0.2968], ["O", "8c", 0, 0.0583, 0.4973], ["O", "8c", 0, 0.181, 0.4877], ["O", "8d", 0.2509, 0, 0.7464], ["O", "16e", 0.2497, 0.115, 0.2479]], "relaxed_in": "r²SCAN", "starting_structure": "a calculated one from the Alexandria database"}, "values": {"net_doping_per_cm3": [1e+18, 1e+19, 1e+20, 1e+21], "seebeck_coefficient_microvolt_per_K": {"300 K": [-452, -254, -73, -38], "600 K": [-516, -318, -128, -69], "900 K": [-564, -366, -178, -94]}, "seebeck_coefficient_with_scattering_by_density_of_states_microvolt_per_K": {"300 K": [-443, -246, -66, -7], "600 K": [-504, -306, -113, 11], "900 K": [-536, -338, -140, 6]}, "seebeck_coefficient_by_axis_microvolt_per_K": {"a": {"300 K": [-452, -254, -73, -39], "600 K": [-516, -318, -128, -69], "900 K": [-564, -366, -178, -94]}, "b": {"300 K": [-398, -210, -90, -15], "600 K": [-519, -326, -166, -120], "900 K": [-673, -485, -333, -219]}, "c": {"300 K": [-452, -254, -73, -38], "600 K": [-516, -318, -128, -69], "900 K": [-564, -366, -178, -95]}}, "conductivity_over_relaxation_time_1e18_per_ohm_m_s": {"300 K": [0.044, 0.44, 4.1, 31], "600 K": [0.042, 0.42, 4.0, 31], "900 K": [0.04, 0.39, 3.8, 30]}, "conductivity_over_relaxation_time_by_axis_1e18_per_ohm_m_s": {"a": {"300 K": [0.066, 0.66, 6.1, 47], "600 K": [0.062, 0.62, 5.9, 46], "900 K": [0.059, 0.59, 5.7, 45]}, "b": {"300 K": [4.4e-06, 3.9e-05, 0.0003, 0.013], "600 K": [3.3e-06, 3.3e-05, 0.00031, 0.014], "900 K": [4e-06, 4e-05, 0.00045, 0.017]}, "c": {"300 K": [0.067, 0.67, 6.1, 47], "600 K": [0.063, 0.63, 5.9, 46], "900 K": [0.06, 0.59, 5.7, 45]}}, "fermi_level_above_the_conduction_band_bottom_eV": {"300 K": [-0.08, -0.02, 0.09, 0.48], "600 K": [-0.21, -0.08, 0.08, 0.46], "900 K": [-0.35, -0.16, 0.05, 0.44]}, "conductivity_mass_in_electron_masses": {"300 K": [0.63, 0.64, 0.69, 0.9], "600 K": [0.67, 0.68, 0.71, 0.92], "900 K": [0.71, 0.71, 0.74, 0.94]}, "seebeck_mass_in_electron_masses": {"300 K": [0.72, 0.7, 0.54, 1.3], "600 K": [0.6, 0.59, 0.53, 1.2], "900 K": [0.58, 0.57, 0.57, 1.1]}, "highest_power_factor_over_relaxation_time_1e10_W_per_m_K2_s": {"300 K": 4.6, "600 K": 15, "900 K": 27}, "doping_at_that_power_factor_per_cm3": {"300 K": 1e+21, "600 K": 1e+21, "900 K": 1e+21}, "seebeck_coefficient_at_that_power_factor_microvolt_per_K": {"300 K": -39, "600 K": -69, "900 K": -94}, "with_a_coefficient_of_at_least_100_microvolt_per_K": {"highest_power_factor_over_relaxation_time_1e10_W_per_m_K2_s": {"300 K": 3.4, "600 K": 6.8, "900 K": 24}, "doping_at_that_power_factor_per_cm3": {"300 K": 3e+19, "600 K": 6e+19, "900 K": 8e+20}, "seebeck_coefficient_at_that_power_factor_microvolt_per_K": {"300 K": -170, "600 K": -167, "900 K": -101}}, "gap_of_these_bands_eV": 3.49}, "ground_state": {"method": "r²SCAN", "program": "dft", "energy_above_hull_meV_per_atom": 0, "magnetic_order": "none"}, "notes_on_the_results": {"notes": ["The bands are r²SCAN's, corrected by a fit to HSE06's own levels at 62 k-points. Near the edges the fit misses a point that is left out of it by about 21 meV, on average.", "The bands have a gap of 3.49 eV, against a gap of 2.55 eV in r²SCAN with spin–orbit coupling. HSE06 places f bands only roughly, so these results would be unreliable if the narrow f bands of La lay near a band edge, which this calculation doesn't tell.", "Within 0.3 eV of their bottom, the conduction bands have minima at Γ (one valley). Near the valence band's top the fit misses one of HSE06's own levels by 32 meV. Near the conduction band's bottom the fit misses one of HSE06's own levels by 89 meV, so a valley there may be only the fit's, and the electrons' masses and coefficients may be well off.", "The values without an axis are for grains of all orientations side by side. It can conduct under 5% as well along b as it does at best, so the coefficient there is of little use.", "The highest power factor is sought among the dopings of 10¹⁷ to 10²¹ per cm³ that give the coefficient the carriers' own sign, and leave the Fermi level within 0.5 eV of the gap. At 600 and 900 K it is still rising at one of those limits. At 300, 600 and 900 K its coefficient is under 100 μV/K in size, so the carriers' own conduction of heat would leave a poor thermoelectric.", "The remaining notes are on the crystal's structure and ground state.", "Without spin–orbit coupling, a wide gap in r²SCAN of an oxide of Bi is typically within about 10% of the measured edge of absorption."]}, "run_times": {"this_property": ["r²SCAN+SOC single point with band energies, 7 runs (19 atoms, 49 k-points): from 20 s (bands at 8 k-points) to 85 s (bands at 78 k-points) on 16 vCPUs, summing to 5.3 min.", "Gaussian-process model of a hybrid's correction to the bands, 5 runs: 2 to 4 s each on 4 vCPUs (Intel Xeon), summing to 14 s.", "HSE06+SOC single point with band energies, 5 runs (19 atoms, 18 k-points, light settings): from 2.8 min to 5.5 min (both of those: bands at 12 k-points) on 16 vCPUs, summing to 19 min.", "BoltzTraP2, band interpolation and Boltzmann transport (19 atoms, 38 bands, 197 irreducible k-points): 11 s on 4 vCPUs (Intel Xeon).", "BoltzTraP2, band interpolation and search for valleys (19 atoms, 38 bands, 197 irreducible k-points): 6 s on 4 vCPUs (Intel Xeon).", "Together these used 6.4 vCPU-hours."]}}